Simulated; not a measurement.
{"conductor": "TiN (rock salt)", "space_group": "Fm-3m (225)", "shape": "a free-standing (100) film", "atoms_in_the_bare_cut's_repeat": "Ti7N7", "nominal_thickness_nm_at_r²SCAN's_lattice": 1.48, "series": ["The (100) films of TiN (rock salt)"], "about": "The ballistic conductance counts the channels that are open along the current, with the atoms at rest. It's the most that this perfect periodic structure could pass, with ideal contacts, and isn't a resistivity: a real line conducts far less once it's longer than a mean free path, and roughness can scatter its surface's states most.", "method": "Plane-wave PAW DFT in VASP, in r²SCAN, PBEsol and RPBE, at 450 eV, with the datasets N and Ti_pv, about 15 Å of vacuum and no dipole correction. The structure is r²SCAN's, and in PBEsol and RPBE it's scaled evenly to that method's own bulk volume, without being relaxed again. The self-consistent run, which gives the work function, has a Gaussian smearing of 0.06 eV, and k-points that span 60 Å or more. In its fixed potential we took the bands and their slopes at 944 k-points in r²SCAN, on a mesh that is 3 times as fine near the Fermi level. Our own script then continued each level linearly across its cell of that mesh, found the chemical potential at 300 K, and averaged the number of open channels over the electrons' energies. The bulk's values are calculated likewise, along the same direction. The nominal thickness is that of a layer that holds the conductor's atoms at the bulk's mean volume for an atom. The excess energy is at 0 K, over as much of the bulk crystal as its atoms make. 1 fΩ m² is 10⁻¹⁵ Ω m², and one quantum is 77.5 µS.", "structure_found_by": "It's a flat cut through the crystal. It keeps r²SCAN's bulk lattice along its plane, in the shortest repeat. PBEsol relaxed all its atoms, both as cut and from a shaken start with no symmetry. The shaken one ended no lower, to within 6 meV, so r²SCAN then relaxed the other. Longer repeats and other packings weren't searched, so it needn't be the lowest form, and a real film might reconstruct or break up. r²SCAN's relaxation has 0.1 eV of smearing, and k-points that span 40 Å or more. With those it also tried a start with parallel moments and one with mixed signs. No moment of 0.1 μB stayed that lowers the cell by 3 meV, so the final runs start with no spin.", "tests": "Our sums gave free electrons' exact conductance within 1% in one, two and three dimensions, but they can miscount at a node or a small gap, usually upwards, unless the mesh there is very fine. Several metals' bulk conductances are within about 1% of those that a second code, our DFT code, gave by another method, and CoSi's and CuAl2's within 3%. A finer mesh moved most tested bulks' by at most about 1%. In seven films, of Cu, Ru, Mo, NiAl, MoP, CoSi and NbAs, a cutoff of 600 eV, 5 Å more vacuum, denser k-points or a finer mesh for the bands moved r²SCAN's conductance by at most 1.1%, its excess energy by 0.4% and its work function by 0.03 eV (0.7%). ", "lab_check": "The conductance hasn't been checked against measurements. The work functions missed our check, on 24 clean faces of ten elements, in films of 1.5 nm or more, against Derry, Kern and Worth's recommended values (as arXiv:1902.07811 quotes them). On average r²SCAN's were 0.28 eV (5.9%) off, PBEsol's 0.20 eV (4.2%) and RPBE's 0.41 eV (8.7%), mostly too low, where our mark was 5%. Their changes between faces were 38 to 43% off, against a mark of 35%, though about 89% had the right sign.", "results": {"r²SCAN": {"ballistic_conductance_along": {"[011]": {"in_quanta_of_2e2_over_h_per_nm_of_width": 23.8, "per_area_of_the_cross_section_per_fOhm_m2": 1.24, "the_bulk's_per_fOhm_m2": 1.26, "over_the_bulk's": 0.989, "quanta_with_the_chemical_potential_shifted_by_eV": {"-0.2": 21.4, "-0.1": 22.6, "+0.1": 25.5, "+0.2": 27.1}, "conductivity_over_the_bulk's_if_all_states_had_one_lifetime": 0.915}, "[001]": {"in_quanta_of_2e2_over_h_per_nm_of_width": 21.9, "per_area_of_the_cross_section_per_fOhm_m2": 1.14, "the_bulk's_per_fOhm_m2": 1.13, "over_the_bulk's": 1.02, "quanta_with_the_chemical_potential_shifted_by_eV": {"-0.2": 20.1, "-0.1": 21.0, "+0.1": 23.5, "+0.2": 24.9}, "conductivity_over_the_bulk's_if_all_states_had_one_lifetime": 0.915}}, "density_of_states_at_the_chemical_potential_per_eV_and_atom_of_the_conductor": 0.434, "the_bulk's_density_of_states": 0.409, "work_function_eV": 2.72, "excess_energy_eV_per_atom": 0.12, "excess_energy_per_nominal_surface_J_m2": 1.51}, "PBEsol": {"lengths_scaled_by": 0.9933, "ballistic_conductance_along": {"[011]": {"in_quanta_of_2e2_over_h_per_nm_of_width": 23.9, "per_area_of_the_cross_section_per_fOhm_m2": 1.26, "the_bulk's_per_fOhm_m2": 1.27, "over_the_bulk's": 0.99, "quanta_with_the_chemical_potential_shifted_by_eV": {"-0.2": 21.3, "-0.1": 22.6, "+0.1": 25.5, "+0.2": 27.4}, "conductivity_over_the_bulk's_if_all_states_had_one_lifetime": 0.908}, "[001]": {"in_quanta_of_2e2_over_h_per_nm_of_width": 21.9, "per_area_of_the_cross_section_per_fOhm_m2": 1.15, "the_bulk's_per_fOhm_m2": 1.13, "over_the_bulk's": 1.02, "quanta_with_the_chemical_potential_shifted_by_eV": {"-0.2": 19.9, "-0.1": 21.0, "+0.1": 23.4, "+0.2": 25.1}, "conductivity_over_the_bulk's_if_all_states_had_one_lifetime": 0.908}}, "density_of_states_at_the_chemical_potential_per_eV_and_atom_of_the_conductor": 0.434, "the_bulk's_density_of_states": 0.404, "work_function_eV": 2.93, "excess_energy_eV_per_atom": 0.12, "excess_energy_per_nominal_surface_J_m2": 1.52}, "RPBE": {"lengths_scaled_by": 1.0095, "ballistic_conductance_along": {"[011]": {"in_quanta_of_2e2_over_h_per_nm_of_width": 23.5, "per_area_of_the_cross_section_per_fOhm_m2": 1.22, "the_bulk's_per_fOhm_m2": 1.23, "over_the_bulk's": 0.991, "quanta_with_the_chemical_potential_shifted_by_eV": {"-0.2": 20.8, "-0.1": 22.2, "+0.1": 25.4, "+0.2": 27.1}, "conductivity_over_the_bulk's_if_all_states_had_one_lifetime": 0.914}, "[001]": {"in_quanta_of_2e2_over_h_per_nm_of_width": 21.6, "per_area_of_the_cross_section_per_fOhm_m2": 1.12, "the_bulk's_per_fOhm_m2": 1.1, "over_the_bulk's": 1.02, "quanta_with_the_chemical_potential_shifted_by_eV": {"-0.2": 19.5, "-0.1": 20.6, "+0.1": 23.3, "+0.2": 24.8}, "conductivity_over_the_bulk's_if_all_states_had_one_lifetime": 0.914}}, "density_of_states_at_the_chemical_potential_per_eV_and_atom_of_the_conductor": 0.47, "the_bulk's_density_of_states": 0.44, "work_function_eV": 2.72, "excess_energy_eV_per_atom": 0.085, "excess_energy_per_nominal_surface_J_m2": 1.05}}, "agreement_on_the_conductance_per_area": {"[011]": {"range_across_methods_as_percent_of_their_mean": 3, "it_is": "within 3% of the bulk's in at least one method"}, "[001]": {"range_across_methods_as_percent_of_their_mean": 3, "it_is": "within 3% of the bulk's in at least one method"}}, "inside_the_film": {"about": "In r²SCAN. The shares of the conductance along [011] weigh each state by its projections on the atoms' spheres, which favour d orbitals.", "layers": 7, "spacings_of_the_top_layers_in_the_bulk_and_here_A": [[2.117, 2.092], [2.117, 2.121], [2.117, 2.121]], "percent_of_the_conductance_by_layer_from_the_top": [["TiN", 14.0], ["TiN", 15.2], ["TiN", 13.6], ["TiN", 14.3], ["TiN", 13.6], ["TiN", 15.2], ["TiN", 14.0]]}, "structure_in_r²SCAN": {"repeat_A": [[2.9943, 0.0, 0.0], [0.0, 2.9943, 0.0]], "currents'_directions": {"[011]": [1.0, 0.0, 0.0], "[001]": [0.707, 0.707, 0.0]}, "atoms_A": [["N", 1.497, 1.497, 7.434], ["Ti", 0.0, 0.0, 7.598], ["N", 0.0, 0.0, 9.597], ["Ti", 1.497, 1.497, 9.619], ["N", 1.497, 1.497, 11.734], ["Ti", 0.0, 0.0, 11.724], ["N", 0.0, 0.0, 13.85], ["Ti", 1.497, 1.497, 13.85], ["N", 1.497, 1.497, 15.966], ["Ti", 0.0, 0.0, 15.976], ["N", 0.0, 0.0, 18.103], ["Ti", 1.497, 1.497, 18.081], ["N", 1.497, 1.497, 20.266], ["Ti", 0.0, 0.0, 20.102]]}, "run_times": ["r²SCAN relaxation of a bulk crystal, in VASP, 2 runs (2 atoms): 19 to 41 s each on 16 vCPUs (AMD EPYC).", "r²SCAN bands of a bulk crystal, in VASP (2 atoms): 343 s on 16 vCPUs (Intel Xeon).", "PBEsol relaxation of a bulk crystal, in VASP, 2 runs (2 atoms): 12 to 13 s each on 16 vCPUs (AMD EPYC, Intel Xeon).", "PBEsol bands of a bulk crystal, in VASP (2 atoms): 87 s on 16 vCPUs (Intel Xeon).", "RPBE relaxation of a bulk crystal, in VASP, 2 runs (2 atoms): 11 to 15 s each on 16 vCPUs (AMD EPYC, Intel Xeon).", "RPBE bands of a bulk crystal, in VASP (2 atoms): 105 s on 16 vCPUs (Intel Xeon).", "PBEsol relaxation of a film, in VASP, 2 runs (14 atoms): 427 to 1,182 s each on 16 vCPUs (AMD EPYC).", "r²SCAN relaxation of a film, in VASP (14 atoms): 605 s on 16 vCPUs (AMD EPYC).", "r²SCAN single point of a film, in VASP, 2 runs (14 atoms): 530 to 551 s each on 16 vCPUs (AMD EPYC).", "r²SCAN bands of a film, in VASP (14 atoms): 4,702 s on 16 vCPUs (AMD EPYC).", "r²SCAN single point of a bulk crystal, in VASP (2 atoms): 57 s on 16 vCPUs (Intel Xeon).", "PBEsol bands of a film, in VASP (14 atoms): 2,274 s on 16 vCPUs (Intel Xeon).", "PBEsol single point of a bulk crystal, in VASP (2 atoms): 21 s on 16 vCPUs (Intel Xeon).", "RPBE bands of a film, in VASP (14 atoms): 1,854 s on 16 vCPUs (AMD EPYC).", "RPBE single point of a bulk crystal, in VASP (2 atoms): 18 s on 16 vCPUs (Intel Xeon)."]}